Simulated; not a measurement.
{"material": "SrPdIn", "space_group": "Pnma (62)", "method": "Plane-wave PAW DFT in our DFT code, on a perfect, fully ordered crystal, which may really be disordered, or stable only at another pressure or temperature. The main method, r²SCAN, relaxed it at 0 K within its space group, and searched its primitive cell for a lower electronic or magnetic state. Its Fermi surface is in r²SCAN, PBEsol, LAK (the meta-GGA of Lebeda, Aschebrock and Kümmel), HSE06 and r²SCAN with spin–orbit coupling, all from that structure and any moments, with no further search. Spin–orbit coupling is left out unless it's named. The interpolated bands were cut into sheets at a row of energies, for a thermal mean at 295 K, and Chambers's formula was summed over the electrons' semiclassical orbits on them, without magnetic breakdown. Except in any section on phonons, the scattering isn't calculated. Every state is assumed to have either the same mean free path λ or the same relaxation time, whose size then cancels from the weak-field Hall coefficient. In PBEsol and r²SCAN with spin–orbit coupling the sheets are the program's coarser ones, since the run with the usual ones failed. The Hall tensors for assumed scattering in PBEsol and r²SCAN with spin–orbit coupling, at 295 K, and any bands' parts of them, come instead from further runs, in which our own code summed the weak-field limit of Chambers's formula over the sheets' triangles, with no orbits. Those sheets were cut at the usual accuracy, though in PBEsol and r²SCAN with spin–orbit coupling without the program's optional refinement.", "definitions": "The Hall tensor R is that of E = (R B) × J, and is negative for electrons. Its mean is a third of its trace. The Hall density is 1/|eR|, from that mean, and counts the carriers only for a single round pocket. ρλ is the resistivity times an equal path, and its mean is that of the mean conductivity. The Hall mobility is the size of the mean R over the mean resistivity, so in an anisotropic metal it mixes directions. It's left out where the anisotropy is extreme, or puts it above the mobility for every choice of axes. The ballistic conductance is per area of the named plane. x lies along a, y in the plane of a and b, and z at right angles to both.", "tests": "Our tests, as shares of a Hall tensor's largest component (or of 0.5e-10 m³/C, if that is more), for assumed scattering: in the main method, finer meshes and sheets moved about 4,000 metals' tensors at 0 K by a median 0.3%, about one in 100 by over 10%, and the worst by 56%. Our own sum over the triangles stands in for the orbits where the usual sheets failed, where ρλ differs over tenfold between directions, or where the tensors at 0 and 295 K lie very far apart. In PBEsol, VASP with BoltzTraP2 repeated 131 cells of up to 8 atoms within a median 2.5% for equal paths and 5% for equal times, though a tenth were over about 20% off, and the worst 73%. The finer settings moved the mean transverse magnetoresistance at 100 T nm by a median 0.3% of itself and up to 20%, where it's over 0.001%. HSE06's k-mesh is twice as coarse as the others', and neither it nor the phonons' meshes were tested.", "lab_check": "Our Hall coefficients missed their lab check, which was fixed beforehand for equal paths. In 15 nonmagnetic compounds at room temperature, two of them silicides and none an aluminide, the main method's differed from the measured ones by a median 59%, with one sign wrong, and 5 of 14 elements' signs were wrong too. For equal times the compounds' differed by 57%, with no sign wrong. With the phonons' own scattering they differed by 39%, with no sign wrong, in the 14 that gave a value. Most of the measurements are of films or were read off figures, and three doubtful ones were left out. Other studies of three of our worst misses, which we looked for only afterwards, differ from those used by up to tenfold and lie nearer to ours, so these figures may overstate our errors up to twofold.", "series": ["Crystals in Pnma with 4 In, 4 Sr and 4 X in the primitive cell: Hall coefficients"], "doubts": ["Some of these results are doubtful; see the notes after them."], "with_the_phonons'_scattering": "Its phonons weren't calculated, so its stability is unchecked too.", "Hall_coefficient_at_295_K_for_assumed_scattering_1e-10_m3_C": {"r²SCAN": {"equal_mean_free_paths": {"field along a": 3.1, "field along b": -4.17, "field along c": 3.04, "mean": 0.658}, "equal_relaxation_times": {"field along a": 2.9, "field along b": -0.973, "field along c": 2.2, "mean": 1.38}}, "PBEsol": {"equal_mean_free_paths": {"field along a": 2.73, "field along b": -4.75, "field along c": 2.56, "mean": 0.179}, "equal_relaxation_times": {"field along a": 2.44, "field along b": -0.72, "field along c": 1.91, "mean": 1.21}}, "LAK": {"equal_mean_free_paths": {"field along a": 3.23, "field along b": -5.28, "field along c": 3.27, "mean": 0.407}, "equal_relaxation_times": {"field along a": 2.76, "field along b": -1.33, "field along c": 2.38, "mean": 1.27}}, "HSE06": {"equal_mean_free_paths": {"field along a": 3.05, "field along b": -4.31, "field along c": 3.09, "mean": 0.607}, "equal_relaxation_times": {"field along a": 3.07, "field along b": -0.998, "field along c": 2.12, "mean": 1.4}}, "r²SCAN with spin–orbit coupling": {"equal_mean_free_paths": {"field along a": 3.18, "field along b": -4.39, "field along c": 3.09, "mean": 0.625}, "equal_relaxation_times": {"field along a": 2.93, "field along b": -1.16, "field along c": 2.21, "mean": 1.32}}}, "its_mean_for_equal_paths": {"sign": "All 5 methods with a value have it positive, though they share that assumption.", "range_across_methods_1e-10_m3_C": 0.479, "as_percent_of_their_mean_size": 97.0}, "from_that_mean": {"r²SCAN": {"sign": "as of holes", "Hall_density_1e22_per_cm3": 9.48, "Hall_density_per_atom": 2.36, "Hall_mobility_for_each_nm_of_path_cm2_V_s": 0.339}, "HSE06": {"sign": "as of holes", "Hall_density_1e22_per_cm3": 10.3, "Hall_density_per_atom": 2.56, "Hall_mobility_for_each_nm_of_path_cm2_V_s": 0.311}, "r²SCAN with spin–orbit coupling": {"sign": "as of holes", "Hall_density_1e22_per_cm3": 9.99, "Hall_density_per_atom": 2.49, "Hall_mobility_for_each_nm_of_path_cm2_V_s": 0.319}}, "by_band_in_r²SCAN_for_equal_paths": {"about": "The bands near the Fermi level, upwards in energy, but for those with next to no part. Two that a screw axis sticks together on a face of the zone count as one.", "bands": [{"percent_of_the_conductivity": 11.1, "part_of_the_mean_Hall_coefficient_1e-10_m3_C": 2.36}, {"percent_of_the_conductivity": 48.2, "part_of_the_mean_Hall_coefficient_1e-10_m3_C": -0.099}, {"percent_of_the_conductivity": 40.8, "part_of_the_mean_Hall_coefficient_1e-10_m3_C": -1.6}]}, "magnetoresistance": {"about": "The rise of the resistivity in a field, in % and to no finer than 0.001, for equal paths. It depends only on the field times the path. A mean is over fields and currents along x, y and z. These values have no lab check.", "transverse_mean": {"r²SCAN": {"100 T nm": 3.0, "1000 T nm": 76.0}, "PBEsol": {"100 T nm": 3.2, "1000 T nm": 77.0}, "LAK": {"100 T nm": 3.1, "1000 T nm": 76.0}, "HSE06": {"100 T nm": 3.2, "1000 T nm": 77.0}, "r²SCAN with spin–orbit coupling": {"100 T nm": 4.1, "1000 T nm": 96.0}}, "longitudinal_mean": {"r²SCAN": {"100 T nm": 1.6, "1000 T nm": 27.0}, "PBEsol": {"100 T nm": 1.7, "1000 T nm": 28.0}, "LAK": {"100 T nm": 1.5, "1000 T nm": 26.0}, "HSE06": {"100 T nm": 1.6, "1000 T nm": 28.0}, "r²SCAN with spin–orbit coupling": {"100 T nm": 1.4, "1000 T nm": 23.0}}, "in_r²SCAN_at_100_T_nm": {"field along x": {"current along x": 1.8, "current along y": 0.81, "current along z": 6.0}, "field along y": {"current along x": 2.1, "current along y": 0.41, "current along z": 3.5}, "field along z": {"current along x": 4.0, "current along y": 1.7, "current along z": 2.6}}}, "Fermi_surface": {"r²SCAN": {"rho_lambda_1e-16_ohm_m2": {"along a": 24.5, "along b": 12.1, "along c": 32.4, "mean": 19.4}, "mean_speed_1e5_m_s": 5.8, "ballistic_conductance_1e15_S_m2": {"(001)": 0.273, "(100)": 0.311, "(010)": 0.502, "(110)": 0.488, "(101)": 0.303, "(011)": 0.465, "(111)": 0.458}}, "PBEsol": {"rho_lambda_1e-16_ohm_m2": {"along a": 23.3, "along b": 12.0, "along c": 30.2, "mean": 18.9}, "mean_speed_1e5_m_s": 5.55, "ballistic_conductance_1e15_S_m2": {"(001)": 0.29, "(100)": 0.325, "(010)": 0.505, "(110)": 0.497, "(101)": 0.316, "(011)": 0.474, "(111)": 0.468}}, "LAK": {"rho_lambda_1e-16_ohm_m2": {"along a": 25.5, "along b": 11.9, "along c": 35.4, "mean": 19.8}, "mean_speed_1e5_m_s": 5.85, "ballistic_conductance_1e15_S_m2": {"(001)": 0.255, "(100)": 0.299, "(010)": 0.504, "(110)": 0.485, "(101)": 0.29, "(011)": 0.463, "(111)": 0.454}}, "HSE06": {"rho_lambda_1e-16_ohm_m2": {"along a": 24.6, "along b": 12.0, "along c": 33.5, "mean": 19.5}, "mean_speed_1e5_m_s": 6.7, "ballistic_conductance_1e15_S_m2": {"(001)": 0.266, "(100)": 0.31, "(010)": 0.503, "(110)": 0.487, "(101)": 0.3, "(011)": 0.465, "(111)": 0.457}}, "r²SCAN with spin–orbit coupling": {"rho_lambda_1e-16_ohm_m2": {"along a": 24.8, "along b": 12.0, "along c": 33.6, "mean": 19.6}, "mean_speed_1e5_m_s": 5.71, "ballistic_conductance_1e15_S_m2": {"(001)": 0.265, "(100)": 0.306, "(010)": 0.503, "(110)": 0.486, "(101)": 0.299, "(011)": 0.464, "(111)": 0.456}}}, "at_0_K": {"Hall_coefficient_1e-10_m3_C": {"r²SCAN": {"equal_mean_free_paths": {"field along a": 3.15, "field along b": -4.29, "field along c": 3.1, "mean": 0.654}, "equal_relaxation_times": {"field along a": 2.92, "field along b": -1.03, "field along c": 2.25, "mean": 1.38}}}, "largest_change_of_a_component_with_finer_meshes_and_sheets_in_r²SCAN": {"equal_mean_free_paths": {"1e-10_m3_C": 0.011, "percent_of_the_largest_component": 0.3}, "equal_relaxation_times": {"1e-10_m3_C": 0.01, "percent_of_the_largest_component": 0.4}}}, "copper_calculated_likewise": {"Hall_coefficient_at_295_K_1e-10_m3_C": {"with_the_phonons'_scattering": {"r²SCAN": -0.399, "PBEsol": -0.389, "RPBE": -0.477}, "equal_mean_free_paths": {"r²SCAN": -0.357, "PBEsol": -0.358, "LAK": -0.35, "HSE06": -0.375}, "equal_relaxation_times": {"r²SCAN": -0.452, "PBEsol": -0.453, "LAK": -0.444, "HSE06": -0.472}}, "transverse_magnetoresistance_at_100_T_nm_percent": {"r²SCAN": 0.027, "PBEsol": 0.027, "LAK": 0.027, "HSE06": 0.028}}, "structure_in_r²SCAN": {"conventional_cell": {"lengths_A": [7.6354, 4.5542, 8.5934], "angles_deg": [90.0, 90.0, 90.0]}, "primitive_vectors_A": [[7.6354, 0.0, 0.0], [0.0, 4.5542, 0.0], [0.0, 0.0, 8.5934]], "fractional_sites": [["Sr", 0.0331, 0.25, 0.1786], ["Sr", 0.4669, 0.75, 0.6786], ["Sr", 0.9669, 0.75, 0.8214], ["Sr", 0.5331, 0.25, 0.3214], ["Pd", 0.2784, 0.25, 0.8768], ["Pd", 0.2216, 0.75, 0.3768], ["Pd", 0.7216, 0.75, 0.1232], ["Pd", 0.7784, 0.25, 0.6232], ["In", 0.1437, 0.25, 0.5632], ["In", 0.3563, 0.75, 0.0632], ["In", 0.8563, 0.75, 0.4368], ["In", 0.6437, 0.25, 0.9368]]}, "notes_on_the_results": {"doubts": ["In HSE06 the program warned of a possible lower state, with a gap or unpaired spins, though true metals can get that warning too. None was searched for.", "In r²SCAN its bands' parts of the mean Hall coefficient for equal paths nearly cancel, so unequal scattering could change even its sign.", "In r²SCAN its ρλ differs 2.7-fold between directions, so a polycrystal's Hall coefficient can lie far from this mean."]}, "run_times": ["r²SCAN relaxation of the crystal, with a search for lower electronic states, in our DFT code (12 atoms): 142 s on 32 vCPUs (AMD EPYC).", "r²SCAN Fermi sheets at 295 K, with their orbits in a magnetic field, in our DFT code (12 atoms): 305 s on 16 vCPUs (Intel Xeon).", "r²SCAN Fermi sheets at 0 K, with their orbits in a magnetic field, in our DFT code, 2 runs (12 atoms): 35 to 102 s each on 16 vCPUs (AMD EPYC, Intel Xeon).", "PBEsol Fermi sheets at 295 K, with their orbits in a magnetic field, in our DFT code, in which at least one calculation stopped for want of memory: 103 s on 16 vCPUs (Intel Xeon).", "PBEsol Fermi sheets at 295 K, with their orbits in a magnetic field, in our DFT code (12 atoms): 46 s on 16 vCPUs (Intel Xeon).", "LAK Fermi sheets at 295 K, with their orbits in a magnetic field, in our DFT code (12 atoms): 231 s on 16 vCPUs (Intel Xeon).", "HSE06 Fermi sheets at 295 K, with their orbits in a magnetic field, in our DFT code (12 atoms): 271 s on 16 vCPUs (AMD EPYC).", "r²SCAN with spin–orbit coupling Fermi sheets at 295 K, with their orbits in a magnetic field, in our DFT code, in which at least one calculation stopped for want of memory: 199 s on 16 vCPUs (AMD EPYC).", "r²SCAN with spin–orbit coupling Fermi sheets at 295 K, with their orbits in a magnetic field, in our DFT code (12 atoms): 135 s on 16 vCPUs (Intel Xeon).", "PBEsol Fermi sheets at 295 K, for the sum over their triangles, in our DFT code (12 atoms): 28 s on 16 vCPUs (AMD EPYC).", "r²SCAN with spin–orbit coupling Fermi sheets at 295 K, for the sum over their triangles, in our DFT code (12 atoms): 249 s on 16 vCPUs (Intel Xeon)."]}